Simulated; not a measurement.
{"formula": "ZnGa2Se4", "space_group": "I-4", "property": "point defect", "of": {"defect": "Pr on Zn's site"}, "method": {"name": "HSE06 supercell at one k-point, with the atoms held where r²SCAN left them after a search in PBEsol, and corrected for its size, with the 4f electrons of Pr held in the core, as many as Pr³⁺ has", "program": "VASP 6.6.1, with our DFT code for the band gap and the permittivities, and pydefect 0.10.1 for the correction", "known_error": "This sort of defect wasn't checked systematically, but donors' levels deeper than 0.1 eV were 0.3 eV from measured ones on average, and anion vacancies' 0.5 eV; any level at which the 4f shell of Pr gains or loses an electron is missing, and so is any charge that needs one."}, "notes": ["Charges from +1 to −1 were calculated, in a supercell of 56 atoms whose images lie 11.1 Å apart. There, at one mean-value k-point, away from Γ, VASP relaxed 13 defect structures with PBEsol, and then, with r²SCAN, the best at each charge that the defect held. A relaxation stops, often at its first step in the second functional, once it is predicted to gain under 4 meV more in the first or 8 meV in the second, and that gain is counted. One that runs out of steps may have up to 50 meV left. The size correction (after Kumagai and Oba) uses a static permittivity of 9.6 to 10.1 by axis.", "The 4f electrons of Pr are held in the core, so any band edge, level or trapping that they would bring is left out.", "This Pr has its usual valence at a charge of +1, so at −1 the last electrons may be trapped on the host's atoms beside it. Only the nearest neighbours are listed, so longer bonds may be left out.", "The remaining notes are on the crystal's structure and ground state.", "The gap in r²SCAN is typically 20 to 30% too narrow, by our tests."], "caution": "Some of these results are doubtful; see the notes after them.", "values": {"host_band_gap_eV": 2.52, "stable_charges": [1, -1], "further_charges_may_be_stable": true, "transition_levels": [{"charges": "+1/-1", "above_valence_band_eV": 2.46, "below_conduction_band_eV": 0.06}]}, "structure": {"cell": {"a": 5.569, "c": 10.929}, "sites": [["Zn", "2a", 0, 0, 0], ["Ga", "2b", 0, 0, 0.5], ["Ga", "2c", 0, 0.5, 0.25], ["Se", "8g", 0.2362, 0.257, 0.6322]], "relaxed_in": "r²SCAN", "starting_structure": "a calculated one from the Materials Project"}, "ground_state": {"method": "r²SCAN", "program": "our DFT code", "energy_above_hull_meV_per_atom": 0, "magnetic_order": "none"}, "notes_on_the_results": {"notes": ["VASP then ran HSE06 on three of the defect's structures and on the perfect cell, with the atoms held. Those are the states that were stable in r²SCAN or might become so, and the hybrid hasn't tested any other charge. The valence-band top is the perfect cell's highest level, moved by r²SCAN's step from its k-point to the true top, and the gap of 2.5 eV is HSE06's by our DFT code.", "As the Fermi level rises through the gap, the defect's charge goes from +1 to −1. (+1/−1) lies 2.46 eV above the valence-band top and 0.06 eV below the conduction-band bottom. It takes more than one electron at once, but there the charge 0 lies 0.03 eV higher by a hydrogen-like estimate, so near that a negative U isn't shown.", "Counting from the valence-band top, the study from r²SCAN's energies, in the same gap, has (+1/−1) at 2.36 eV.", "At a charge of +1, it has 4 Se at 2.81 Å, where Zn had 4 Se at 2.47 Å. At a charge of −1, it has 2 Ga at 2.80 to 3.31 Å and 6 Se at 2.88 to 3.34 Å, where Zn had 4 Se at 2.47 Å (of which 1 Se is now 4.20 Å away), and lies 1.9 Å off the site, and 2 Ga atoms have moved 0.6 to 0.7 Å off their sites.", "The level (+1/−1) lies so near the conduction-band bottom that the charge −1 may not be stable. HSE06 often makes so wide a gap too narrow, by a few tenths of an eV or, in the widest, by over 2 eV, so levels may lie further from one edge or both than is given, and one just inside the true gap may be missed."]}, "run_times": {"this_property": ["Our DFT code, r²SCAN single point (7 atoms, 4×4×4 k-mesh): 7 s on 4 vCPUs (AMD EPYC).", "Our DFT code, HSE06 single point with band energies (7 atoms, 4×4×4 k-mesh, bands at 2 k-points): 37 s on 16 vCPUs (AMD EPYC).", "Our DFT code, r²SCAN single point with band energies (7 atoms, 128 k-points, bands at 4 k-points): 13 s on 4 vCPUs (AMD EPYC).", "Our DFT code, r²SCAN DFPT Γ-point phonons, permittivity and Born charges with their ground state (7 atoms, 5×5×5 k-mesh, further k-points of its own for the field's response): 41 s on 16 vCPUs (AMD EPYC).", "pydefect, finite-size charge corrections, 17 runs: 2 to 3 s each on 4 vCPUs (AMD EPYC), summing to 37 s.", "Its runs, timed or not, include those on the perfect crystal, and the semilocal search for the defect's structures."]}}